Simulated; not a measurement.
{"formula": "Tb6TcO12", "space_group": "R-3", "property": "relaxed structure and formation energy", "method": {"name": "r²SCAN", "program": "our DFT code", "known_error": "On compounds of trivalent lanthanides with 4f in the core in our tests, it missed measured volumes by 1.5% and five formation enthalpies by 0.1 eV per atom on average. Its competing phases and elements may have used any of our builds. Put on one zero, their energies agreed within 0.13 meV per atom in nine of ten, but about one magnetic run in fifty ended in another state."}, "notes": ["A learned potential took the relaxation's first steps, and DFT finished it. No distortion of lower symmetry was looked for, except any that an order of spins or orbitals brings, so the crystal may be unstable against one.", "The hull is built from a list of measured and predicted phases of these elements, in the same method. Most of those were relaxed by a learned potential and then loosely by DFT, which in a few left the potential's cell as it was.", "The density takes Tc's mass number as 98.", "A label such as O1 counts that element's sites, in the structure's order.", "The formation energy is relative to hcp Tb (taken without spin, though weak 5d moments would lower that metal by about 20 meV per atom in r²SCAN with 4f frozen), hcp Tc and O₂ molecules.", "Our list of phases has no other structure of this formula, so none was compared.", "Tb is calculated as trivalent, with its 4f electrons held in the core, so their moment and levels are left out. Its PAW file is pslibrary's, regenerated with an added f projector that was set by agreement with VASP.", "Holding 4f in the core leaves false steps in formation energy from one lanthanide to the next. In our tests against measurement, and relative to La₂O₃, the sesquioxides in plain r²SCAN are bound too weakly by 0.4 eV for each Pr, 0.25 for Nd and 0.1 for Sm, and too strongly by up to 0.1 for Tb to Er and 0.2 for Tm. Gd's and Lu's, with 4f in the valence, are 0.15 and 0.2 too weak on that scale. The steps are smaller in alloys. The energy above the hull mostly cancels these steps. A frozen 4f shell overstates the lanthanides' contraction. In our r²SCAN tests against measured cells, insulators' volumes were typically 2% too large with Pr or Nd and 1 to 2% too small with Dy to Tm, against 0.5% too large with Y, La or Lu. Tb's filled 4f level can really lie above the anions' bands, and narrow the gap greatly. Tb₂O₃'s measured optical gap is 3.8 eV (quoted by Gillen et al., arXiv:1208.0503), while in our test HSE06 gave 5.1 with Tb's 4f shell frozen.", "Technetium has no stable isotope, so this crystal is radioactive.", "r²SCAN can choose the wrong magnetic order, or give one to a crystal that really has none."], "caution": "Some of these results are doubtful; see the notes after them.", "structure": {"cell": {"a": 9.787, "c": 9.36}, "sites": [["Tb", "18f", 0.0438, 0.2559, 0.6441], ["Tc", "3a", 0, 0, 0], ["O", "18f", 0.0342, 0.2241, 0.4013], ["O", "18f", 0.0398, 0.1838, 0.89]], "relaxed_in": "r²SCAN", "before_relaxation": {"source": "a calculated one from the Alexandria database", "space_group": "R-3", "cell": {"a": 9.862, "c": 9.441}, "sites": [["Tb", "18f", 0.0429, 0.2554, 0.6436], ["Tc", "3a", 0, 0, 0], ["O", "18f", 0.0337, 0.2236, 0.401], ["O", "18f", 0.0379, 0.184, 0.8888]]}}, "values": {"formation_energy_eV_per_atom": -3.41, "energy_above_hull_meV_per_atom": 0, "band_gap_eV": 0.34, "gap_is_direct": true, "least_direct_gap_eV": 0.34, "density_g_per_cm3": 7.98, "volume_Å3_per_atom": 13.62, "magnetic_order_without_4f_moments": "ferromagnetic", "kind_of_order_is_decided_in_this_method": false, "net_moment_without_4f_moments_μB_per_formula_unit": 1.0, "dimensions_of_bonding": 3, "is_polar": false, "nearest_neighbours_Å": {"Tc–O": 1.94, "Tb–O": 2.2}, "neighbours": {"Tb": "7 O at 2.20 to 2.65 Å", "Tc": "6 O at 1.94 Å [TcO₆ octahedron, angles 86 to 94°]", "O1": "4 Tb at 2.20 to 2.29 Å", "O2": "1 Tc at 1.94 Å and 3 Tb (1 at 2.40, 1 at 2.42 and 1 at 2.65 Å)"}, "shortest_distances_of_other_pairs_Å": {"Tb–Tb": 3.56, "Tb–Tc": 3.58}, "lowest_mixture_of_other_formulas": [{"formula": "Tb2O3", "space_group": "Ia-3", "share_of_atoms": 0.658, "formation_energy_eV_per_atom": -3.871, "structure_is_from": "the Materials Project"}, {"formula": "TbTc2O8", "space_group": "Fm-3m", "share_of_atoms": 0.217, "formation_energy_eV_per_atom": -2.044, "structure_is_from": "OQMD"}, {"formula": "Tb5Tc2O12", "space_group": "C2/m", "share_of_atoms": 0.125, "formation_energy_eV_per_atom": -3.189, "structure_is_from": "OQMD"}], "energy_above_that_mixture_meV_per_atom": -21}, "notes_on_the_results": {"notes": ["Another state ties with parallel spins, which are shown by convention.", "Through its 7 O, Tb shares edges with 8 Tb and 1 Tc, and corners with 2 Tb and 1 Tc. Through its 6 O, Tc shares edges with 6 Tb, and corners with 6 Tb.", "The relaxed crystal is itself among the listed phases, one from Alexandria.", "The magnetic order is undecided, since the lowest states are too close to rank with confidence.", "The gap depends on the order: in r²SCAN and on the same k-points, another state, with opposed spins and no net moment, has a gap that is 0.06 eV wider.", "The band gap is direct, at the zone-boundary point k = (0.5, 0, 0.5). Both edges of the gap belong to the majority spin. Here k is in the reciprocal axes of the conventional cell.", "Without a U, the gap in r²SCAN of a compound with moments on an open d shell can be several times too narrow."]}, "run_times": {"relaxation_and_ground_state": ["The learned potential PET-OMat, first guess at the structure, which DFT may not use (19 atoms): 12 s on 4 vCPUs (AMD EPYC).", "Our DFT code, r²SCAN single point, 4 runs (19 atoms): from 15 s (54 k-points, light settings) to 24 s (54 k-points, spin-polarised) on 4 vCPUs (Intel Xeon), summing to 75 s.", "Our DFT code, r²SCAN single point, 5 runs (spin-polarised): from 14 s (38 atoms, 3×3×3 k-mesh, light settings) to 58 s (38 atoms, 80 k-points) on 16 vCPUs (Intel Xeon), summing to 2.6 min.", "Our DFT code, r²SCAN relaxation (19 atoms, 100 k-points, spin-polarised, 6 steps): 31 s on 16 vCPUs (Intel Xeon).", "Our DFT code, r²SCAN single point with band energies, 3 runs (19 atoms, 160 k-points, spin-polarised): from 20 s (bands at 38 k-points) to 31 s (bands at 109 k-points) on 16 vCPUs (Intel Xeon), summing to 73 s.", "Together these used 75 vCPU-minutes."]}}